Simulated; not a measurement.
{"formula": "Ra2ZnIrO6", "space_group": "Fm-3m", "property": "orbital make-up of the electronic states", "method": {"name": "r²SCAN, with Löwdin's projections of the states", "program": "our DFT code", "known_error": "In our tests on 61 crystals, our DFT code and VASP agreed within 0.05 eV on a centre and 1 point on a share nine times in ten, but another choice of orbitals often changes a share by 10 to 60% of itself, and typically moves a centre by 0.1 eV, or by 0.3 for an early metal's d and 0.7 for a metal's p."}, "notes": ["Our DFT code projects the states on free atoms' orbitals, made orthogonal by Löwdin's method, and our own script averages over energy, so counts and shares are approximate.", "A shell's centre is the mean energy of the middle 80% of its filled states, over all its element's atoms, and its marks are the means around their 10% and 90% points. Its count includes its share of the bonds, so a formally empty shell has one too.", "What a shell has below the lowest energy that is counted, as in the 2s bands of N, O and F, is left out, so its count can be short.", "In our tests against measurement (in arXiv:1505.05245 and arXiv:2007.11150), r²SCAN put the d states of Zn and Cd 1.6 to 3.2 eV too high.", "Energies are from the valence-band top, and states are counted down to −12 eV, or −17 for Zn 3d. A shell may have gaps between its marks, so its centre is a mean and needn't be a level. Weight in a distant band can pull a mark far out, and the centre too.", "The shares of the highest filled and the lowest empty state are means over any states that are degenerate with them. Those within 0.3 eV can differ, since a flatter band nearby can outweigh that state.", "The rest of the states lies in shells that aren't named, such as most elements' outer s, or in no orbital, as between the atoms. Most metals' empty p shells aren't projected on, so their neighbours' counts and shares take in part of that weight.", "The empty d shell of Ra is projected on for the shares, and not for the counts.", "The d shell of Ra is wide enough to take in part of the neighbours' states, so its weight in the filled states can be too high.", "These states are calculated without spin–orbit coupling, which would split Ir 5d.", "The remaining notes are on the crystal's structure and ground state.", "Nearly all the compounds of Ra from which the hull is built are copies of like elements' compounds, so a missing competing phase is likelier than usual.", "With spin–orbit coupling a gap in r²SCAN is usually too narrow, so it needn't be nearer the real one than the gap without.", "The magnetic orders were compared without spin–orbit coupling, which is strong on Ir, and can change which is lowest.", "r²SCAN can choose the wrong magnetic order, or give one to a crystal that really has none."], "caution": "The crystal's structure or ground state is in some doubt; see the notes after the results.", "structure": {"cell": {"a": 8.215}, "sites": [["Ra", "8c", 0.25, 0.25, 0.25], ["Zn", "4a", 0, 0, 0], ["Ir", "4b", 0.5, 0.5, 0.5], ["O", "24e", 0.2621, 0, 0]], "relaxed_in": "r²SCAN", "starting_structure": "a guess, made by putting other elements into another crystal's structure, with its cell estimated from like compounds, by learned potentials and a fit to DFT's volumes"}, "values": {"filled_shells": {"Zn 3d": {"electrons_per_atom": 9.9, "centre_eV": -5.58, "lower_mark_eV": -6.5, "upper_mark_eV": -3.9}, "Ir 5d": {"electrons_per_atom": 6.1, "centre_eV": -4.83, "lower_mark_eV": -7.0, "upper_mark_eV": -0.4}, "O 2p": {"electrons_per_atom": 5.1, "centre_eV": -2.68, "lower_mark_eV": -6.4, "upper_mark_eV": -0.8}}, "shares_within_0.3_eV_of_the_valence_band_top_percent": {"O 2p": 61, "Ir 5d": 32, "Ra 6d": 3, "the rest": 4}, "shares_within_0.3_eV_of_the_conduction_band_bottom_percent": {"Ir 5d": 47, "O 2p": 45, "Ra 6d": 4, "the rest": 4}, "shares_of_the_highest_filled_state_percent": {"O 2p": 64, "Ir 5d": 30, "Ra 6d": 1, "Zn 3d": 1, "the rest": 5}, "shares_of_the_lowest_empty_state_percent": {"Ir 5d": 48, "O 2p": 39, "Ra 6d": 7, "Zn 3d": 1, "the rest": 5}}, "ground_state": {"method": "r²SCAN", "program": "our DFT code", "energy_above_hull_meV_per_atom": 3, "magnetic_order": "antiferromagnetic"}, "notes_on_the_results": {"notes": ["The remaining notes are on the crystal's structure and ground state.", "Without a U, the gap in r²SCAN of a compound with moments on an open d shell can be several times too narrow."]}, "run_times": {"this_property": ["Our DFT code, r²SCAN single point with density of states, 2 runs (20 atoms, 100 k-points, 700-point k-mesh for the density of states, spin-polarised): 36 to 49 s each on 16 vCPUs (Intel Xeon).", "Of these, the runs added for the analysis of the shells (methods run: r²SCAN) used 9.6 vCPU-minutes.", "Of these, the runs added for the analysis of the band edges (methods run: r²SCAN) used 13 vCPU-minutes.", "A calculation may also rest on runs that weren't added for it."]}}